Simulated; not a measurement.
{"formula": "BiSbTe3", "space_group": "P2/m", "property": "a dopant's or impurity's charge states, levels and formation energy", "of": {"defect": "interstitial Pd"}, "series": ["Guests between the atoms in BiSbTe3 (P2/m)", "Pd between the atoms in different crystals"], "results": {"r²SCAN+rVV10": {"method": {"name": "r²SCAN+rVV10 supercell at one k-point, searched from several starting structures in PBEsol, corrected for its size, and set against HSE06's band edges, with the energies of the states that are stable or nearly so from a larger supercell of 100 atoms at four k-points", "program": "VASP 6.6.1 for the supercells and the alignment of the band edges, and our DFT code for the host's permittivities, gap in HSE06 and competing phases, with our own scripts for the search, the relaxations and the size correction", "known_error": "As it's run here, against 10 measured levels of interstitials (all in Si or Ge), this method was 0.08 eV off on average, or 7% of the gap (18% at worst), where guessing mid-gap is 27% off. Any that it didn't find in the gap (2) count as at its edge. That passed our mark. As it's run here, against 33 measured levels of 4d and 5d metals on a site (21 in Si or Ge), this method was 0.18 eV off on average, or 14% of the gap (35% at worst), and mostly too high, where guessing mid-gap is 26% off. Any that it didn't find in the gap (5) count as at its edge. That passed our mark. For impurities of all sorts it missed our pass mark in Ge, since it lacked over a fifth of the levels and it often mistook the change from one guest to another: 29 levels were 24% of the gap off on average, and mostly too high. The tests of the method as it's run here weren't blind: the calculation, and our rules for which values count, were refined after results on those cases had been seen, though nothing was fitted to them. Formation energies were checked only for 8 interstitial 3d metals in Si, and were 0.43 eV (16%) from measured ones on average, and mostly too low.", "formation_energies": "They are VASP's, all lowered by 0.02 eV, which is our DFT code's difference from it on single points at a charge of 0, each with its own elements. That is because VASP's PAW files here are lighter."}, "values": {"host_band_gap_in_HSE06_eV": 0.6, "stable_charges": [0], "further_charges_may_be_stable": true, "transition_levels": [], "formation_energy_with_fermi_level_at_valence_band_top_eV": {"+3": 1.79, "+2": 1.5, "+1": 1.3, "0": 1.09}, "formation_energy_with_fermi_level_in_mid_gap_eV": 1.09, "growth_for_these_energies": {"favours_the_defect": "most", "chemical_potentials_from_elements_at_0_K_eV": {"Pd": -0.87}, "in_equilibrium_with": ["solid Sb₂Te₃ from the Materials Project", "solid PdTe₂ from the Materials Project", "solid PdSbTe from the Materials Project"]}}, "bader_charges": {"method": "Bader's partition of r²SCAN+rVV10's density in our DFT code, on VASP's structures and spins, in units of e. They are usually much smaller than formal charges.", "by_the_cell's_charge": {"0": {"guest": -0.27, "nearest_neighbours": [{"element": "Bi", "count": 2, "mean_charge": 0.75, "in_the_perfect_crystal": 0.77}, {"element": "Sb", "count": 1, "mean_charge": 0.59, "in_the_perfect_crystal": 0.6}, {"element": "Te", "count": 4, "mean_charge": -0.32, "in_the_perfect_crystal": -0.39}]}}}, "second_code": {"method": "Our DFT code repeated the stable states in r²SCAN+rVV10 as single points on VASP's structures and spins, with its own PAW files and its own energies of the elements. It then searched each for a lower electronic state, with the spin free and the atoms held. The structures, the band edges, any change in a larger supercell and any hydrogen-like estimate are taken from the first calculation, so those aren't checked.", "formation_energy_from_the_elements_in_mid_gap": {"VASP_eV": 0.24, "dft_eV": 0.22, "difference_as_percent": -9.1}, "search_by_charge": {"0": "It found no state more than 0.05 eV lower."}}}, "HSE06": {"method": {"name": "HSE06 supercell at one k-point, with the atoms relaxed from where r²SCAN+rVV10 left them after a search in PBEsol, and corrected for its size, with r²SCAN+rVV10's changes of energy in a larger supercell of 100 atoms at four k-points", "program": "Our DFT code, after the semilocal runs in VASP 6.6.1, with our own scripts for the search, the relaxations and the size correction", "known_error": "As it's run here, against 9 measured levels of interstitials (all in Si or Ge), this method was 0.13 eV off on average, or 12% of the gap (28% at worst), where guessing mid-gap is 26% off. Any that it didn't find in the gap (2) count as at its edge. That missed our pass mark, since it lacked over a fifth of the levels. It gave no value for 1 more. As it's run here, against 33 measured levels of 4d and 5d metals on a site (21 in Si or Ge), this method was 0.12 eV off on average, or 10% of the gap (32% at worst), and mostly too high, where guessing mid-gap is 26% off. Any that it didn't find in the gap (6) count as at its edge. That passed our mark. For impurities of all sorts it missed our pass mark in Ge, since it lacked over a fifth of the levels and it often mistook the change from one guest to another: 30 levels were 24% of the gap off on average, and mostly too high. The tests of the method as it's run here weren't blind: the calculation, and our rules for which values count, were refined after results on those cases had been seen, though nothing was fitted to them."}, "values": {"host_band_gap_eV": 0.63, "stable_charges": [0], "further_charges_may_be_stable": true, "transition_levels": []}}, "DD-RSH-CAM": {"method": {"name": "DD-RSH-CAM supercell at one k-point, with the atoms relaxed from where r²SCAN+rVV10 left them after a search in PBEsol, and corrected for its size, with r²SCAN+rVV10's changes of energy in a larger supercell of 100 atoms at four k-points", "program": "Our DFT code, after the semilocal runs in VASP 6.6.1, with our own scripts for the search, the relaxations and the size correction", "known_error": "As it's run here, against 9 measured levels of interstitials (all in Si or Ge), this method was 0.23 eV off on average, or 20% of the gap (54% at worst), and mostly too high, where guessing mid-gap is 26% off. Any that it didn't find in the gap (2) count as at its edge. That missed our pass mark, since it lacked over a fifth of the levels. It gave no value for 1 more. As it's run here, against 31 measured levels of 4d and 5d metals on a site (21 in Si or Ge), this method was 0.17 eV off on average, or 13% of the gap (32% at worst), and mostly too high, where guessing mid-gap is 25% off. Any that it didn't find in the gap (6) count as at its edge. That passed our mark. It gave no value for 2 more. For impurities of all sorts it missed our pass mark in Ge, since it lacked over a fifth of the levels and it often mistook the change from one guest to another: 30 levels were 23% of the gap off on average, and mostly too high. The tests of the method as it's run here weren't blind: the calculation, and our rules for which values count, were refined after results on those cases had been seen, though nothing was fitted to them."}, "values": {"host_band_gap_eV": 0.47, "stable_charges": [0], "further_charges_may_be_stable": true, "transition_levels": []}}}, "formation_energy_from_the_elements_in_mid_gap": {"about": "The guest comes from its element at 0 K, and any atom that it replaces returns to its own, so no compound limits their chemical potentials. The Fermi level is in the middle of HSE06's gap, and each method has its own lowest charge there. The elements have r²SCAN's structures and magnetic orders in each method, but for weak moments and moves worth under 0.05 eV, and any change that r²SCAN found in a larger supercell is added in each. Unless it's noted otherwise, the r²SCAN and rev-vdW-DF2 values are VASP's, shifted by our DFT code's difference from it on single points in r²SCAN. The HSE06 value comes from the same code and supercells as its levels, with no dispersion forces. The rev-vdW-DF2 value comes from single points in VASP on r²SCAN's structures and spins, at each charge within 0.5 eV of the lowest in r²SCAN. HSE06's and rev-vdW-DF2's formation energies haven't been checked against measurements. HSE06's value rests on elemental Pd, and a hybrid is poorly suited to a metal with partly filled d bands.", "r²SCAN+rVV10": {"program": "VASP, shifted towards our DFT code", "charge": 0, "energy_eV": 0.22}, "HSE06": {"program": "our DFT code", "charge": 0, "energy_eV": -0.19, "by_charge_with_fermi_level_at_valence_band_top_eV": {"0": -0.19}}, "rev-vdW-DF2": {"program": "VASP, shifted towards our DFT code", "charge": 0, "energy_eV": 0.17}, "agreement": {"on_the_sign": "they disagree", "spread_eV": 0.41, "spread_as_percent_of_the_mean_size": 212}}, "explaining_quantities": {"about": "These are for the first supercell, and the charges that came out stable, except those whose energy is only an estimate. Each functional relaxes from the last one's structure, and stops once it's predicted to gain under 8 meV more (16 in r²SCAN, after its first step), so distances may be a few hundredths of an Å off its own minimum, or still the last one's. One k-point can split bonds that should be equal, by as much as 6% for a soft centre in a narrow gap, and so a splitting of that size doesn't show a real distortion. A guest's move off its site may be false too. Orbitals are Kohn–Sham ones at the supercell's one k-point, which misses the band edges, and count from that functional's own valence-band top with no correction for the cell's charge, so they aren't transition levels. The nearest atoms needn't all be bonded.", "host_band_edges_on_r²SCAN+rVV10's_structure_with_the_mean_potentials_aligned": {"r²SCAN+rVV10": {"valence_band_top_eV": 0.0, "conduction_band_bottom_eV": 0.44}, "HSE06": {"valence_band_top_eV": -0.16, "conduction_band_bottom_eV": 0.44}}, "host_static_permittivity_in_r²SCAN_principal_values": [27.1, 157.0, 159.9], "r²SCAN+rVV10": {"moments_and_shares": "within VASP's atomic spheres", "by_charge": {"0": {"nearest_atoms_Å": {"Te": [2.67, 2.72, 2.76, 2.76], "Bi": [2.93, 3.06], "Sb": [3.19]}, "largest_move_of_a_host_atom_Å": 0.22, "the_cell's_moment_μB": 0, "highest_filled_orbital": {"eV": -0.17, "percent_on_the_guest": 7}, "lowest_empty_orbital": {"eV": 0.61, "percent_on_the_guest": 2}}}}, "HSE06": {"moments_and_shares": "Hirshfeld's and Voronoi's, in our DFT code", "by_charge": {"0": {"nearest_atoms_Å": {"Te": [2.66, 2.71, 2.76, 2.78], "Bi": [2.91, 3.06], "Sb": [3.19]}, "largest_move_of_a_host_atom_Å": 0.21, "the_cell's_moment_μB": 0, "highest_filled_orbital": {"eV": -0.16, "percent_on_the_guest": 3}, "lowest_empty_orbital": {"eV": 0.88, "percent_on_the_guest": 1}}}}, "DD-RSH-CAM": {"moments_and_shares": "Hirshfeld's and Voronoi's, in our DFT code", "by_charge": {"0": {"nearest_atoms_Å": {"Te": [2.67, 2.72, 2.77, 2.77], "Bi": [2.92, 3.07], "Sb": [3.2]}, "largest_move_of_a_host_atom_Å": 0.21, "the_cell's_moment_μB": 0, "highest_filled_orbital": {"eV": -0.19, "percent_on_the_guest": 3}, "lowest_empty_orbital": {"eV": 0.7, "percent_on_the_guest": 1}}}}}, "structure": {"host": {"relaxed_in": "r²SCAN+rVV10", "relaxed_by": "our DFT code", "cell": {"a": 7.526, "b": 4.339, "c": 10.692, "beta": 103.61}, "sites": [["Bi", "2m", 0.3967, 0, 0.1951], ["Sb", "2n", 0.1013, 0.5, 0.8084], ["Te", "1a", 0, 0, 0], ["Te", "1e", 0.5, 0.5, 0], ["Te", "2m", 0.2064, 0, 0.646], ["Te", "2n", 0.2771, 0.5, 0.3604]], "starting_structure": "an ordered model of a disordered alloy, made by putting other elements into a structure from the Materials Project or the Crystallography Open Database and relaxing it with the learned potential PET-OMat"}, "defect_in_r²SCAN+rVV10": {"supercell_vectors_Å": [[-7.526, 8.678, 0.004], [5.016, 4.339, 10.388], [2.51, 8.678, -10.393]], "the_16_nearest_atoms_from_the_guest_by_charge_Å": {"0": [["Te", -2.67, 0.1, -0.11], ["Te", 1.54, -2.23, -0.19], ["Te", 0.14, 0.05, 2.76], ["Te", 1.49, 2.32, -0.22], ["Bi", -1.14, -2.02, -1.79], ["Bi", -1.17, 2.18, -1.8], ["Sb", 2.59, 0.06, -1.87], ["Te", 0.08, 0.06, -3.97], ["Te", -2.47, -4.24, -0.14], ["Te", 0.1, -4.28, 2.67], ["Te", -2.48, 4.41, -0.19], ["Te", 5.07, 0.07, -0.17], ["Bi", -1.21, -2.16, 4.46], ["Bi", -1.16, 2.25, 4.44], ["Te", 3.77, -2.09, 2.77], ["Te", -3.79, -2.1, 2.76]]}}}, "notes": {"on all the methods": ["Charges from +4 to 0 were calculated, in a supercell of 50 atoms whose images lie 11.5 Å apart. There, at one mean-value k-point, away from Γ, VASP relaxed 160 defect structures with PBEsol, and then, with r²SCAN+rVV10, the best at each charge that the defect held. A relaxation stops, often at its first step in the second functional, once it is predicted to gain under 4 meV more in the first or 8 meV in the second (16 after its first step), and that gain is counted. One that runs out of steps may have up to 50 meV left. The size correction (after Kumagai and Oba) uses a static permittivity of 27 to 160 by axis. Across a direct gap of only 0.47 eV that permittivity may be too large, and so the correction too small. It may also be unconverged. Of the structures in PBEsol, 108 began from random places, at charges of +4, +3, +2, +1 and 0, and 50 of these came to no usable end. An earlier best structure at each such charge was also relaxed further in PBEsol, towards a tolerance of 0.2 meV. Where PBEsol left other forms near the best there, the lowest few were relaxed in r²SCAN+rVV10 too. Last, nine in PBEsol began from the best structure of a nearby charge. That stage found no clearly lower state that is counted. Since the first supercell's size can decide between close structures, two more of them, at a charge of 0, were relaxed in r²SCAN+rVV10 in a larger one too. No clearly lower state came of that.", "Only its likeliest places and some random ones were calculated, so a lower one may have been missed.", "A guest that takes a host atom's site, and leaves that atom between the others, can count as this defect too, but the search often misses such forms. The values aren't compared with those of the two as separate defects, which may cost less.", "Only the nearest neighbours are listed, so longer bonds may be left out.", "Every value leaves out spin–orbit coupling, which in r²SCAN+rVV10 narrows the host's gap by 0.35 eV (78%).", "The host was relaxed with its symmetry kept. On a coarser k-mesh that both codes took, VASP's gap with the supercell's PAW files differs from our DFT code's in HSE06 by −0.069 eV (−11.4%), and in DD-RSH-CAM by −0.055 eV (−11.9%). The conduction-band bottom is set by our DFT code's gap, so depths below it from VASP's cells would change by as much against VASP's own.", "DD-RSH-CAM's share of exact exchange comes from the electronic permittivity in r²SCAN, and wasn't made self-consistent. Fitted to the screening in the random-phase approximation on r²SCAN's bands, its inverse range is 1.17 Å⁻¹.", "Spin–orbit coupling closes the host's gap in r²SCAN, or nearly does, and may invert its bands, so that gap's change may understate how far the edges move.", "The search can still miss a lower structure. In 91 settled defects of a random sample, twelve further random starting structures at each charge that they held lowered the least energy at some Fermi level by over 0.1 eV in 11, in r²SCAN's first supercell. The median of those falls was 0.4 eV (17% of the gap), and the largest 1.9 eV. Counting unstable charges too, 27 of 424 states fell by over 0.1 eV. This record's search had one more round than was tested there, and how often that still misses a structure wasn't measured.", "To scale any error here, 0.1 eV is 17% of this crystal's gap in HSE06. The tests and other runs of ours that the methods' notes cite mostly used earlier builds of the programs."], "on r²SCAN+rVV10": ["Aligned by the mean electrostatic potential, HSE06's valence-band top lies 0.16 eV below r²SCAN+rVV10's, and its conduction-band bottom 0.01 eV above r²SCAN+rVV10's, whose gap is 0.44 eV with the supercell's settings. Unless it is said below, a deep level stays put while those edges move, so its depth changes by that edge's shift.", "With r²SCAN+rVV10, VASP also relaxed the states that are stable or nearly so in a larger supercell, of 100 atoms whose images lie 15.1 Å apart, and corrected them likewise. That changed their energies by +0.23 eV at +2, +0.12 eV at +1 and −0.02 eV at 0. In that cell they and the perfect crystal were last relaxed with four k-points in place of one, which by itself changed their energies by up to 0.01 eV, except that a state with a trapped or a widely spread carrier kept one, and takes that change from a state without it. The results include those changes, while the structures are the first cell's. Any other charge takes the change of the nearest one that was repeated. Counting from the valence-band top, the first cell alone gave no level in the gap.", "The defect is neutral at every Fermi level, with no level in the gap. No positive state was found to be stable in the gap (though the crossing (+1/0) lies only 0.21 eV inside the valence band).", "At a charge of 0, it has 4 Te at 2.67 to 2.76 Å, 2 Bi at 2.93 to 3.06 Å and 1 Sb at 3.19 Å.", "At a charge of +2 it or the atoms near it can rearrange, but the best such structure that was found misses being stable by 0.41 eV where it comes nearest: it has 6 Te at 2.81 to 2.92 Å and 2 Bi at 3.28 Å.", "These energies put the crystal 2 meV per atom above its competing phases of other formulas, which is within the functional's error, so it is taken as level with them, which narrows the chemical potentials' range or fixes them. From its element at 0 K, whatever else that would form, it costs 0.87 eV less.", "Where Pd has a partly filled d or f shell, its levels are less sure, since r²SCAN misplaces such a shell. No run was made at a negative charge, since the search stops where PBEsol shows no level of the defect's own for more electrons, so such a state isn't ruled out. No sure result came of the search for a distortion that traps an electron at a charge of +2, so a lower state at a charge of +1 may have been missed.", "At a charge of +4, +3 and +1, where it isn't stable, the last carriers may be the band's own, which only so small a cell holds near the defect.", "The chemical potentials rest on energies at 0 K in r²SCAN+rVV10, by our DFT code, of the elements, the host and any competing phases, each relaxed within its symmetry and searched for lower magnetic states in small cells. Those phases were picked from lists of known and predicted crystals by earlier calculations and learned potentials' estimates, so one may have been missed. Unmeasured cells that seem to be only the host with a little of the guest weren't counted."], "on HSE06": ["Our DFT code then relaxed the perfect cell and six of the defect's structures in HSE06, on the same lattice but without dispersion forces. The perfect cell's atoms moved by up to 0.05 Å, which gained 0.05 eV, and the defect's structures were given the same moves beforehand. The valence-band top and the gap of 0.63 eV are HSE06's by our DFT code for the crystal's own cell, whose atoms were relaxed likewise, but on a k-mesh and with its symmetry kept. That widened the gap by 0.03 eV.", "At each structure's end our DFT code searched for a lower electronic state, with the net spin free. The atoms were held in that search, so it can miss a state that is lower only once they have moved. For the states that count it found none more than 0.03 eV lower.", "With r²SCAN+rVV10, VASP also relaxed the states that are stable or nearly so in a larger supercell, of 100 atoms whose images lie 15.1 Å apart, and corrected them likewise. That changed their energies by +0.23 eV at +2, +0.12 eV at +1 and −0.02 eV at 0. In that cell they and the perfect crystal were last relaxed with four k-points in place of one, which by itself changed their energies by up to 0.01 eV, except that a state with a trapped or a widely spread carrier kept one, and takes that change from a state without it. HSE06 wasn't run in that cell, and its energies at those charges are given the same changes. Any other charge takes the change of the nearest one that was repeated.", "The defect is neutral at every Fermi level, with no level found in the gap. No positive state was found to be stable in the gap (though the crossing (+1/0) lies only 0.14 eV inside the valence band). No negative state was found to be stable in the gap.", "Counting from the valence-band top, the study from r²SCAN+rVV10's energies, in HSE06's gap of 0.60 eV on r²SCAN's structure, has no level in the gap.", "At a charge of 0, it has 4 Te at 2.66 to 2.78 Å, 2 Bi at 2.91 to 3.06 Å and 1 Sb at 3.19 Å.", "At a charge of +2 it can rearrange, but the best such structure that was found misses being stable by 0.19 eV where it comes nearest: it has 6 Te at 2.76 to 2.96 Å and 2 Bi at 3.29 Å.", "In HSE06 some of the charge is in a band at a charge of +4 and +3, so those are left out.", "The defect's own relaxation in HSE06 gained 0.07 eV at +2, 0.03 eV at +1 and 0.02 eV at 0.", "Where Pd has a partly filled d or f shell, its levels are less sure, since its starting structures and spins come from semilocal functionals, and a hybrid too can misplace such a shell. No run was made at a negative charge, since the search stops where PBEsol shows no level of the defect's own for more electrons, so such a state isn't ruled out. No sure result came of the search for a distortion that traps an electron at a charge of +2, so a lower state at a charge of +1 may have been missed."], "on DD-RSH-CAM": ["Our DFT code then relaxed the perfect cell and six of the defect's structures in DD-RSH-CAM, on the same lattice but without dispersion forces. The perfect cell's atoms moved by up to 0.02 Å, which gained 0.00 eV, and the defect's structures were given the same moves beforehand. The valence-band top and the gap of 0.47 eV are DD-RSH-CAM's by our DFT code for the crystal's own cell, whose atoms were relaxed likewise, but on a k-mesh and with its symmetry kept. That widened the gap by 0.01 eV. DD-RSH-CAM's share of exact exchange falls from 100% at short range to 3% at long range, which is the inverse of the crystal's electronic permittivity, and is half way between at 0.4 Å.", "At each structure's end our DFT code searched for a lower electronic state, with the net spin free. The atoms were held in that search, so it can miss a state that is lower only once they have moved. For the states that count it found none more than 0.03 eV lower.", "With r²SCAN+rVV10, VASP also relaxed the states that are stable or nearly so in a larger supercell, of 100 atoms whose images lie 15.1 Å apart, and corrected them likewise. That changed their energies by +0.23 eV at +2, +0.12 eV at +1 and −0.02 eV at 0. In that cell they and the perfect crystal were last relaxed with four k-points in place of one, which by itself changed their energies by up to 0.01 eV, except that a state with a trapped or a widely spread carrier kept one, and takes that change from a state without it. DD-RSH-CAM wasn't run in that cell, and its energies at those charges are given the same changes. Any other charge takes the change of the nearest one that was repeated.", "The defect is neutral at every Fermi level, with no level found in the gap. No positive state was found to be stable in the gap (though the crossing (+1/0) lies only 0.19 eV inside the valence band). No negative state was found to be stable in the gap.", "Counting from the valence-band top, the study from r²SCAN+rVV10's energies, in HSE06's gap of 0.6 eV, has no level in the gap.", "At a charge of 0, it has 4 Te at 2.67 to 2.77 Å, 2 Bi at 2.92 to 3.07 Å and 1 Sb at 3.20 Å.", "At a charge of +2 it can rearrange, but the best such structure that was found misses being stable by 0.42 eV where it comes nearest: it has 6 Te at 2.80 to 2.93 Å and 2 Bi at 3.26 Å.", "In DD-RSH-CAM some of the charge is in a band at a charge of +4, so that state is left out.", "The defect's own relaxation in DD-RSH-CAM gained 0.01 eV at +3, 0.01 eV at +2, 0.01 eV at +1 and 0.01 eV at 0.", "Where Pd has a partly filled d or f shell, its levels are less sure, since its starting structures and spins come from semilocal functionals, and a hybrid too can misplace such a shell. No run was made at a negative charge, since the search stops where PBEsol shows no level of the defect's own for more electrons, so such a state isn't ruled out. No sure result came of the search for a distortion that traps an electron at a charge of +2, so a lower state at a charge of +1 may have been missed."]}, "run_times": ["HSE06 single point, with a search for lower states, in our DFT code (50 atoms): 285 s on 8 vCPUs (AMD EPYC).", "HSE06 relaxation, with a search for lower states, in our DFT code, 7 runs (50 to 51 atoms): 371 to 2,563 s each on 8 vCPUs (AMD EPYC, Intel Xeon).", "HSE06 band edges of the host in our DFT code, 2 runs (10 atoms): 15 to 25 s each on 16 vCPUs (Intel Xeon).", "HSE06 relaxation of the host's own cell in our DFT code (10 atoms): 47 s on 8 vCPUs (AMD EPYC).", "DD-RSH-CAM single point, with a search for lower states, in our DFT code (50 atoms): 1,523 s on 8 vCPUs (Intel Xeon).", "DD-RSH-CAM relaxation, with a search for lower states, in our DFT code, 7 runs (50 to 51 atoms): 620 to 2,841 s each on 8 vCPUs (AMD EPYC, Intel Xeon).", "DD-RSH-CAM band edges of the host in our DFT code, 2 runs (10 atoms): 16 to 29 s each on 16 vCPUs (Intel Xeon).", "DD-RSH-CAM relaxation of the host's own cell in our DFT code (10 atoms): 58 s on 8 vCPUs (AMD EPYC).", "HSE06 single point of a reference in our DFT code (1 atoms): 12 s on 8 vCPUs (AMD EPYC).", "r²SCAN+rVV10 single point, with a search for lower states, in our DFT code, 2 runs (50 to 51 atoms): 57 to 89 s each on 8 vCPUs (AMD EPYC).", "r²SCAN+rVV10 single point of a reference in our DFT code (1 atoms): 4 s on 8 vCPUs (Intel Xeon)."]}